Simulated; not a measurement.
{"formula": "Cs5AtCl4", "space_group": "I4/m", "property": "refractive index and optical absorption", "method": {"name": "r²SCAN+rVV10 by independent particles, moved to HSE06's gap, without excitons, local fields, phonons or spin–orbit coupling", "program": "dft", "known_error": "In our tests on 54 crystals with direct gaps over 1.2 eV, it missed the refractive index measured below the gap by 3% on average, while Abbe numbers were about a quarter too high, and absorption near the edge was often only half the measured."}, "notes": ["If p, d or f levels of At form a band edge, spin–orbit coupling mixes them, which can brighten a weak or forbidden transition, though not one that parity forbids, and can shrink the spread between polarisations.", "The onsets rest on HSE06's gap, which is too narrow in such halides, and leave out excitons, which lower a real edge and so take back part of that error. In our tests on five, that gap lay from 1.5 eV under the measured edge of absorption to 0.3 above it.", "The remaining notes are on the crystal's structure and ground state.", "Nearly all the compounds of At from which the hull is built are copies of like elements' compounds, so a missing competing phase is likelier than usual.", "Spin–orbit coupling, left out unless a result names it, is strong in At. In our r²SCAN tests it raised four astatides' formation energies by 0.2 eV per At atom, lowered KAtF₄'s by as much, and narrowed the astatides' gaps by up to 0.9 eV.", "The gap in r²SCAN+rVV10 is typically 20 to 30% too narrow, by our tests.", "With spin–orbit coupling a gap in r²SCAN+rVV10 is usually too narrow, so it needn't be nearer the real one than the gap without."], "caution": "Some of these results are doubtful; see the notes after them.", "values": {"refractive_index_at_long_wavelengths": 1.63, "electronic_permittivity": 2.66, "refractive_index_at_589_nm": 1.66, "birefringence_at_long_wavelengths": 0.002, "birefringence_at_589_nm": 0.002, "abbe_number": 35, "onset_of_direct_absorption_at_1_per_μm_eV": 5.03, "onset_above_band_gap_eV": 0.34, "onset_of_direct_absorption_at_10_per_μm_eV": 5.71, "direct_absorption_at_589_nm_per_μm": 0, "efficiency_of_an_ideal_solar_cell_0.5_μm_thick_by_direct_absorption_percent": 0.0}, "structure": {"cell": {"a": 11.214, "c": 7.201}, "sites": [["Cs", "2a", 0, 0, 0], ["Cs", "8h", 0.1787, 0.3899, 0], ["At", "2b", 0, 0, 0.5], ["Cl", "8h", 0.1097, 0.6988, 0]], "relaxed_in": "r²SCAN+rVV10", "starting_structure": "a guess, made by putting other elements into another crystal's structure, with its cell estimated from like compounds, by learned potentials and a fit to DFT's volumes"}, "ground_state": {"method": "r²SCAN+rVV10", "program": "dft", "energy_above_hull_meV_per_atom": 67, "magnetic_order": "none"}, "notes_on_the_results": {"notes": ["Every transition is moved up by 0.56 eV, which makes the least direct gap 4.70 eV, as in HSE06. That is also its band gap, to within 0.02 eV.", "The transition across r²SCAN+rVV10's least direct gap, at Γ, is weak: its Kane energy 2|p|²/m is 0.72 eV, as a mean over polarisations (0.00 across c and 2.1 along c). The first transition at that point whose mean Kane energy is 1 eV or more lies 0.33 eV higher.", "Direct absorption that is under 1 per μm, but can still matter in a thick piece, begins at the least direct gap of 4.70 eV.", "Some polarisation reaches 1 per μm at 4.77 eV, and at 5.06 eV all of them do, a spread of 0.29 eV. By axis, it is first reached at 5.06 eV across c and 4.77 eV along c.", "Up to 12 eV, the mean ε₂, smoothed by 0.1 eV, has peaks of 3.2 at 8.5 eV, 2.6 at 9.4 eV and 2.1 at 10.5 eV.", "Spin–orbit coupling, which is left out, narrows the least direct gap by 0.65 eV, and may move the onsets by as much."]}, "run_times": {"this_property": ["HSE06 single point with band energies (10 atoms, 3×3×3 k-mesh, bands at 4 k-points): 29 s on 16 vCPUs (Intel Xeon).", "r²SCAN+rVV10 single point with independent-particle optics, 2 runs (10 atoms, 45 k-points): 40 s (1 k-point for the optics, 34 empty bands) and 3.5 min (75 empty bands, k·p interpolation between the k-points) on 4 vCPUs (Intel Xeon).", "Together these used 24 vCPU-minutes."]}}